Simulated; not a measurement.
{"series": "Ions by the loss of H from AlH₃₋ₙFₙ, in the gas", "what_changes": "the number of H ligands that F replaces, n", "about": "These values are gathered from the members' own records, and the series may have further members that aren't given here. A pair of members is compared in the methods that have both. The methods disagree on it if two put it in opposite orders, each by more than any stated margin, and it's otherwise too close to tell if one is within that margin. Signs are counted likewise. A percentage is null where the mean size is within the margin. Agreement between methods doesn't show that they're right.", "quantities": [{"quantity": "the threshold at 0 K of dissociative attachment, with the electron on what is lost, in eV", "methods_and_checks": ["A threshold is the least energy that an electron has to bring for the parts at rest, with no barrier or resonance calculated, and a negative one means that the step gives out energy. Single points in PySCF, in a triple-zeta basis with diffuse functions (quadruple zeta for CCSD(T)), on ωB97X-D3(BJ) structures, with a shared spin–orbit shift and, unless the value is vertical, zero-point energy. A member may never have been made. Each ion has the lowest form that any start reached. Other isomers weren't searched for, and may lie lower. Thresholds of attachment aren't checked against measurements."], "members": [{"member": "e⁻ + AlH3 → AlH2 + H⁻", "ωB97M-V": 2.88, "PBE0-D3(BJ)": 2.79, "r²SCAN-D4": 2.73, "B2GP-PLYP-D3(BJ)": 3.0, "CCSD(T)": 2.88}, {"member": "e⁻ + AlH2F → AlHF + H⁻", "ωB97M-V": 2.87, "PBE0-D3(BJ)": 2.79, "r²SCAN-D4": 2.72, "B2GP-PLYP-D3(BJ)": 3.0, "CCSD(T)": 2.88}, {"member": "e⁻ + AlHF2 → AlF2 + H⁻", "ωB97M-V": 2.94, "PBE0-D3(BJ)": 2.85, "r²SCAN-D4": 2.78, "B2GP-PLYP-D3(BJ)": 3.05, "CCSD(T)": 2.94}], "agreement": {"margin": 0.05, "all methods": {"on_each_member's_sign": {"agree": 3, "disagree": 0}, "on_each_pair's_order": {"agree": 0, "disagree": 0, "too_close_to_tell": 3}}, "PBE0-D3(BJ) against ωB97M-V": {"on_each_member's_sign": {"agree": 3, "disagree": 0}, "on_each_pair's_order": {"agree": 2, "disagree": 0, "too_close_to_tell": 1}, "mean_difference": -0.0867, "mean_absolute_difference_as_percent_of_the_mean_size": 3.0, "mean_absolute_difference_in_changes_between_members_as_percent_of_their_mean_size": null}, "r²SCAN-D4 against ωB97M-V": {"on_each_member's_sign": {"agree": 3, "disagree": 0}, "on_each_pair's_order": {"agree": 1, "disagree": 0, "too_close_to_tell": 2}, "mean_difference": -0.153, "mean_absolute_difference_as_percent_of_the_mean_size": 5.3, "mean_absolute_difference_in_changes_between_members_as_percent_of_their_mean_size": null}, "B2GP-PLYP-D3(BJ) against ωB97M-V": {"on_each_member's_sign": {"agree": 3, "disagree": 0}, "on_each_pair's_order": {"agree": 0, "disagree": 0, "too_close_to_tell": 3}, "mean_difference": 0.12, "mean_absolute_difference_as_percent_of_the_mean_size": 4.1, "mean_absolute_difference_in_changes_between_members_as_percent_of_their_mean_size": null}, "CCSD(T) against ωB97M-V": {"on_each_member's_sign": {"agree": 3, "disagree": 0}, "on_each_pair's_order": {"agree": 2, "disagree": 0, "too_close_to_tell": 1}, "mean_difference": 0.00333, "mean_absolute_difference_as_percent_of_the_mean_size": 0.1, "mean_absolute_difference_in_changes_between_members_as_percent_of_their_mean_size": null}}}, {"quantity": "the threshold at 0 K of dissociative ionisation, in eV", "methods_and_checks": ["A threshold is the least energy that an electron has to bring for the parts at rest, with no barrier or resonance calculated, and a negative one means that the step gives out energy. Single points in PySCF, in a triple-zeta basis with diffuse functions (quadruple zeta for CCSD(T)), on ωB97X-D3(BJ) structures, with a shared spin–orbit shift and, unless the value is vertical, zero-point energy. A member may never have been made. Each ion has the lowest form that any start reached. Other isomers weren't searched for, and may lie lower. The check that follows covers only the members that are marked as within it. On 16 measured thresholds of dissociative ionisation (of halomethanes, three hydrides and three carbonyls), ωB97M-V is off by a mean of 0.25 eV (2.1%), which passes the limit of 3% that was set beforehand, as do its trends."], "members": [{"member": "e⁻ + AlH3 → AlH2⁺ + H + 2 e⁻", "ωB97M-V": 10.61, "PBE0-D3(BJ)": 10.59, "r²SCAN-D4": 10.69, "B2GP-PLYP-D3(BJ)": 10.57, "CCSD(T)": 10.69}, {"member": "e⁻ + AlH2F → AlHF⁺ + H + 2 e⁻", "ωB97M-V": 11.26, "PBE0-D3(BJ)": 11.24, "r²SCAN-D4": 11.31, "B2GP-PLYP-D3(BJ)": 11.23, "CCSD(T)": 11.31}, {"member": "e⁻ + AlHF2 → AlF2⁺ + H + 2 e⁻", "ωB97M-V": 12.28, "PBE0-D3(BJ)": 12.23, "r²SCAN-D4": 12.26, "B2GP-PLYP-D3(BJ)": 12.23, "CCSD(T)": 12.3}], "agreement": {"margin": 0.05, "all methods": {"on_each_member's_sign": {"agree": 3, "disagree": 0}, "on_each_pair's_order": {"agree": 3, "disagree": 0}}, "PBE0-D3(BJ) against ωB97M-V": {"on_each_member's_sign": {"agree": 3, "disagree": 0}, "on_each_pair's_order": {"agree": 3, "disagree": 0}, "mean_difference": -0.03, "mean_absolute_difference_as_percent_of_the_mean_size": 0.3, "mean_absolute_difference_in_changes_between_members_as_percent_of_their_mean_size": 1.8}, "r²SCAN-D4 against ωB97M-V": {"on_each_member's_sign": {"agree": 3, "disagree": 0}, "on_each_pair's_order": {"agree": 3, "disagree": 0}, "mean_difference": 0.0367, "mean_absolute_difference_as_percent_of_the_mean_size": 0.4, "mean_absolute_difference_in_changes_between_members_as_percent_of_their_mean_size": 6.0}, "B2GP-PLYP-D3(BJ) against ωB97M-V": {"on_each_member's_sign": {"agree": 3, "disagree": 0}, "on_each_pair's_order": {"agree": 3, "disagree": 0}, "mean_difference": -0.04, "mean_absolute_difference_as_percent_of_the_mean_size": 0.4, "mean_absolute_difference_in_changes_between_members_as_percent_of_their_mean_size": 1.2}, "CCSD(T) against ωB97M-V": {"on_each_member's_sign": {"agree": 3, "disagree": 0}, "on_each_pair's_order": {"agree": 3, "disagree": 0}, "mean_difference": 0.05, "mean_absolute_difference_as_percent_of_the_mean_size": 0.4, "mean_absolute_difference_in_changes_between_members_as_percent_of_their_mean_size": 3.6}}}, {"quantity": "the threshold at 0 K of dissociative attachment, with the electron on what remains, in eV", "methods_and_checks": ["A threshold is the least energy that an electron has to bring for the parts at rest, with no barrier or resonance calculated, and a negative one means that the step gives out energy. Single points in PySCF, in a triple-zeta basis with diffuse functions (quadruple zeta for CCSD(T)), on ωB97X-D3(BJ) structures, with a shared spin–orbit shift and, unless the value is vertical, zero-point energy. A member may never have been made. Each ion has the lowest form that any start reached. Other isomers weren't searched for, and may lie lower. Thresholds of attachment aren't checked against measurements."], "members": [{"member": "e⁻ + AlH3 → AlH2⁻ + H", "ωB97M-V": 2.53, "PBE0-D3(BJ)": 2.38, "r²SCAN-D4": 2.48, "B2GP-PLYP-D3(BJ)": 2.58, "CCSD(T)": 2.48}, {"member": "e⁻ + AlH2F → AlHF⁻ + H", "ωB97M-V": 2.26, "PBE0-D3(BJ)": 2.14, "r²SCAN-D4": 2.26, "B2GP-PLYP-D3(BJ)": 2.31, "CCSD(T)": 2.26}, {"member": "e⁻ + AlHF2 → AlF2⁻ + H", "ωB97M-V": 1.63, "PBE0-D3(BJ)": 1.54, "r²SCAN-D4": 1.68, "B2GP-PLYP-D3(BJ)": 1.68, "CCSD(T)": 1.67}], "agreement": {"margin": 0.05, "all methods": {"on_each_member's_sign": {"agree": 3, "disagree": 0}, "on_each_pair's_order": {"agree": 3, "disagree": 0}}, "PBE0-D3(BJ) against ωB97M-V": {"on_each_member's_sign": {"agree": 3, "disagree": 0}, "on_each_pair's_order": {"agree": 3, "disagree": 0}, "mean_difference": -0.12, "mean_absolute_difference_as_percent_of_the_mean_size": 5.6, "mean_absolute_difference_in_changes_between_members_as_percent_of_their_mean_size": 6.7}, "r²SCAN-D4 against ωB97M-V": {"on_each_member's_sign": {"agree": 3, "disagree": 0}, "on_each_pair's_order": {"agree": 3, "disagree": 0}, "mean_difference": 0.0, "mean_absolute_difference_as_percent_of_the_mean_size": 1.6, "mean_absolute_difference_in_changes_between_members_as_percent_of_their_mean_size": 11.1}, "B2GP-PLYP-D3(BJ) against ωB97M-V": {"on_each_member's_sign": {"agree": 3, "disagree": 0}, "on_each_pair's_order": {"agree": 3, "disagree": 0}, "mean_difference": 0.05, "mean_absolute_difference_as_percent_of_the_mean_size": 2.3, "mean_absolute_difference_in_changes_between_members_as_percent_of_their_mean_size": 0.0}, "CCSD(T) against ωB97M-V": {"on_each_member's_sign": {"agree": 3, "disagree": 0}, "on_each_pair's_order": {"agree": 3, "disagree": 0}, "mean_difference": -0.00333, "mean_absolute_difference_as_percent_of_the_mean_size": 1.4, "mean_absolute_difference_in_changes_between_members_as_percent_of_their_mean_size": 10.0}}}]}